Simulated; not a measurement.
{"formula": "Bi4Po2O9Br2", "space_group": "P4mm", "property": "electric field gradients and quadrupole couplings", "method": {"name": "r²SCAN+rVV10", "program": "dft", "known_error": "In our tests on 74 crystals, 83 quadrupole couplings of various elements lay typically 10% from the measured ones, and within 25% four times in five, though small ones can be far off."}, "notes": ["The gradients are for atoms at rest. Vzz is the tensor's principal value of largest size. A coupling is the size of eQVzz/h, for the isotope's tabulated quadrupole moment Q (Stone, IAEA, INDC(NDS)-0833, 2021, and for Bi arXiv:2503.19488). A site's number counts its element's sites in the structure's order. The gradients are calculated with harder PAW data than usual, which can change the gradients at elements other than Bi by about a tenth.", "Spin–orbit coupling is left out, which can move the gradients at and beside Bi and Po. In our tests it moved some heavy elements' by next to nothing, and Bi's in Bi₂Se₃ by over half.", "The remaining notes are on the crystal's structure and ground state.", "Nearly all the compounds of Po from which the hull is built are copies of like elements' compounds, so a missing competing phase is likelier than usual.", "Without spin–orbit coupling, the gap in r²SCAN+rVV10 of a compound of Pb, Bi or Po can be far wider than the real one, as it is in PbTe and Bi₂Te₃.", "With spin–orbit coupling a gap in r²SCAN+rVV10 is usually too narrow, so it needn't be nearer the real one than the gap without."], "structure": {"cell": {"a": 5.612, "c": 9.194}, "sites": [["Bi", "1a", 0, 0, 0], ["Bi", "1b", 0.5, 0.5, 0.0264], ["Bi", "2c", 0.5, 0, 0.7521], ["Po", "1a", 0, 0, 0.5045], ["Po", "1b", 0.5, 0.5, 0.4507], ["O", "1a", 0, 0, 0.7211], ["O", "4d", 0.261, 0.261, 0.9014], ["O", "4d", 0.2689, 0.2689, 0.5618], ["Br", "2c", 0.5, 0, 0.236]], "relaxed_in": "r²SCAN+rVV10", "starting_structure": "a guess, made by putting other elements into another crystal's structure, with its cell estimated from like compounds, by learned potentials and a fit to DFT's volumes"}, "values": {"sites": {"Bi1": {"Vzz_1e21_V_per_m2": -6.84, "asymmetry": 0.0, "Vzz_axis": "along c", "isotope": "209Bi", "quadrupole_coupling_size_MHz": 69.8, "highest_NQR_line_MHz": 11.6}, "Bi2": {"Vzz_1e21_V_per_m2": -31.0, "asymmetry": 0.0, "Vzz_axis": "along c", "isotope": "209Bi", "quadrupole_coupling_size_MHz": 316, "highest_NQR_line_MHz": 52.7}, "Bi3": {"Vzz_1e21_V_per_m2": -5.55, "asymmetry": 0.28, "Vzz_axis": "along c", "isotope": "209Bi", "quadrupole_coupling_size_MHz": 56.6, "highest_NQR_line_MHz": 9.38}, "Po1": {"Vzz_1e21_V_per_m2": -95.1, "asymmetry": 0.0}, "Po2": {"Vzz_1e21_V_per_m2": -49.3, "asymmetry": 0.0}, "O1": {"Vzz_1e21_V_per_m2": 12.1, "asymmetry": 0.0, "isotope": "17O", "quadrupole_coupling_size_MHz": 7.47, "highest_NQR_line_MHz": 2.24}, "O2": {"Vzz_1e21_V_per_m2": 3.21, "asymmetry": 0.39, "isotope": "17O", "quadrupole_coupling_size_MHz": 1.98, "highest_NQR_line_MHz": 0.579}, "O3": {"Vzz_1e21_V_per_m2": 8.82, "asymmetry": 0.68, "isotope": "17O", "quadrupole_coupling_size_MHz": 5.46, "highest_NQR_line_MHz": 1.52}, "Br": {"Vzz_1e21_V_per_m2": 3.07, "asymmetry": 0.51, "isotope": "79Br", "quadrupole_coupling_size_MHz": 22.9, "highest_NQR_line_MHz": 11.9}}}, "ground_state": {"method": "r²SCAN+rVV10", "program": "dft", "energy_above_hull_meV_per_atom": 27, "magnetic_order": "none"}, "notes_on_the_results": {"notes": ["By Löwdin's projections, Bi1's p orbital along the axis of Vzz holds 0.64 electrons, and the two across it 0.54 each on average; Bi2's p orbital along the axis of Vzz holds 0.70 electrons, and the two across it 0.55 each on average; Bi3's p orbital along the axis of Vzz holds 0.52 electrons, and the two across it 0.51 each on average. These counts move charge from anions to cations, so they compare only between sites with like neighbours, and to about 0.03 electron. In our tests an imbalance of under 0.2 electron followed the gradient poorly."]}, "run_times": {"this_property": ["r²SCAN+rVV10 single point with electric field gradients (17 atoms, 128 k-points, 800 eV cutoff): 2.0 min on 4 vCPUs (Intel Xeon).", "r²SCAN+rVV10 single point (17 atoms, 128 k-points): 68 s on 4 vCPUs (Intel Xeon).", "Together these used 13 vCPU-minutes."]}}